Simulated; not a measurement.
{"title": "On SnF₄(001), one Sn atom takes 2 Cl in exchange for the surface's halide", "sort": "ligand exchange", "process": "A model of a step in thermal atomic layer etching. Materials and reagents are varied systematically, so this pair needn't be a known or workable etch.", "surface": "SnF₄(001). The reacting atom is one of the top Sn atoms, chosen for its low coordination. It starts with 6 F as neighbours, of which 2 F are terminal.", "notation": "Each energy is that of its equation's right side less the left, so it's negative where energy is released. What isn't in square brackets is a gas.", "series": [{"series": "On fluorides and fluorinated surfaces, a metal atom takes 2 Cl in exchange for the surface's halide", "what_changes": "the surface", "here": "SnF₄(001)"}, {"series": "On SnF₄(001), one Sn atom takes 2 of an anionic ligand in exchange for the surface's halide", "what_changes": "the ligand", "here": "Cl"}, {"series": "On SnF₄(001), one Sn atom takes one Cl after another", "what_changes": "their number", "here": 2}], "method": {"slab": "The slab was cut from the crystal, at r²SCAN+rVV10's lattice, as a stoichiometric and nonpolar one whose ending the learned potential PET-MAD chose. Both its sides were relaxed in r²SCAN+rVV10 before its lowest atoms were held. For this record DFT relaxed all but the 40 held atoms of the slab's 150 (Sn₃₀F₁₂₀), in a periodic cell of 12.84 by 12.84 Å at 90° (1.65 nm²) that is 30 Å high.", "dft": "Plane-wave PAW DFT in our DFT code, with a cutoff of 570 eV (around which the plane waves fade out), the Γ point alone, Gaussian smearing of 0.02 eV and a dipole correction. Each gas is one molecule in a box, at the same cutoff. Structures were converged on r²SCAN+rVV10's own forces, to 0.03 eV/Å unless a doubt says otherwise, by our optimiser, in which a learned potential only chooses the next point. Each energy is then a single point with a search for lower electronic states, magnetic ones included. The values in HSE06-D3(BJ), rev-vdW-DF2, RPBE and ωB97M-V are such single points on r²SCAN+rVV10's structures, and not those methods' own minima or saddles. RPBE has no dispersion term, so can put a state that dispersion binds, as it does a large adsorbed molecule, far too high.", "search": "Each changed surface was searched with the potential PET-MAD-S 1.6, learned from r²SCAN without spin, with D3(BJ) added, in 144 to 480 relaxations from random starts, short hot dynamics, ligands placed anew and hops of anions. Only forms in which every ligand is whole and bonded to the reacting atom, and no other metal atom has moved by over 1.6 Å, were counted. Those counts include a deeper search, from new starts and with more moves of anions, for the surface with 2 Cl on its Sn atom and 2 F fewer and the surface without its Sn atom and 4 F. The vacancy was also searched without the limit on moves, which gained 0.1 eV at most. Molecules' shapes and spins were searched with the learned potential OrbMol-v2. DFT relaxed the lowest one or few of each, and its own lowest is given. A lower form may exist.", "crystal": "The bulk crystal is SnF₄ in the space group I4/mmm, relaxed in r²SCAN+rVV10, with a 6×6×7 mesh of k-points."}, "known_errors": ["This sort missed our check against the temperatures at which chlorosilanes and TiCl₄ begin to etch fluoride powders, which tests only an order. Over 17 cases, the energy of an atom's whole removal from one flat face in r²SCAN+rVV10 put 28 of 38 like pairs (74%) in the measured order, where the mark was 75% and chance gives 50%. Those cases rest on seven slabs, and no other ligand or sort of surface was tested.", "A search with twice the effort and another seed led DFT to a form of one of the changed surfaces over 0.1 eV lower in 11 of 46 repeated cases (by up to 1.33 eV). Those repeats were made without any deeper search. On halides, slabs with 1.5 to 2.1 times the atoms changed 12 cases' energies by 0.076 eV on average (2.1% of their mean size), and by at most 0.22. VASP, on the same structures and where it found the same total moments, changed 26 cases' energies by 0.035 eV on average (1.3% of their mean size), and by at most 0.18. A finer k-mesh changed 24 cases' energies by 0.007 eV on average (0.2% of their mean size), and by at most 0.08.", "With two or more ligands on the atom, one search alone can miss a far lower form. ", "Molecules and crystals passed our check of the changes between like cases, against measured or tabulated enthalpies, which include the vibrations that these energies lack. r²SCAN+rVV10's mean errors, with their shares of the enthalpies' mean size, were 0.17 eV (5%) for 19 sublimations of halides, 0.10 eV (9%) for 13 gaseous dimers and adducts, 0.31 eV (33%) for 9 gas reactions that each exchange two to four F for Cl (half of it from InF₃ alone) and 0.33 eV (35%) for 4 reactions that form gaseous acetylacetonates. In the first two groups its values mostly lie above the enthalpies. On r²SCAN+rVV10's structures the four shares were 4, 8, 50 and 52% in HSE06-D3(BJ); 11, 10, 39 and 46% in rev-vdW-DF2; 43, 42, 41 and 53% in RPBE; 4, 5, 35 and 24% in ωB97M-V.", "Energies are electronic ones, extrapolated to no smearing, with no zero-point, thermal or entropy terms and no spin–orbit coupling. They hold for this slab and coverage, and the slab's size wasn't varied for this case.", "These are differences between minima. No barrier was calculated, nor any decomposition of the ligands, and each gas is the one written molecule, though some would condense or form larger ones."], "values": [{"quantity": "energy to take up the last ligand from its acid", "definition": "[the surface with 1 Cl on its Sn atom and 1 F fewer] + HCl → [the surface with 2 Cl on its Sn atom and 2 F fewer] + HF", "eV": {"r²SCAN+rVV10": 0.5, "HSE06-D3(BJ)": 0.26, "rev-vdW-DF2": 0.32, "RPBE": 0.4, "ωB97M-V": 0.39}, "agreement": "The 4 methods with dispersion agree on the sign, and span 0.24 eV, or 48% of r²SCAN+rVV10's value. RPBE, without dispersion, has the same sign as r²SCAN+rVV10."}, {"quantity": "energy for the atom to leave with its ligands", "definition": "[the surface with 2 Cl on its Sn atom and 2 F fewer] → [the surface without its Sn atom and 4 F] + SnF₂Cl₂", "eV": {"r²SCAN+rVV10": 3.57, "HSE06-D3(BJ)": 3.25, "rev-vdW-DF2": 2.49, "RPBE": 0.52, "ωB97M-V": 3.42}, "agreement": "The 4 methods with dispersion agree on the sign, and span 1.08 eV, or 30% of r²SCAN+rVV10's value. RPBE, without dispersion, has the same sign as r²SCAN+rVV10."}, {"quantity": "energy for the atom to leave as its plain halide", "definition": "[the starting surface] → [the surface without its Sn atom and 4 F] + SnF₄", "eV": {"r²SCAN+rVV10": 4.56, "HSE06-D3(BJ)": 4.04, "rev-vdW-DF2": 3.28, "RPBE": 1.47, "ωB97M-V": 4.3}, "agreement": "The 4 methods with dispersion agree on the sign, and span 1.28 eV, or 28% of r²SCAN+rVV10's value. RPBE, without dispersion, has the same sign as r²SCAN+rVV10."}, {"quantity": "energy of the whole removal from this site", "definition": "[the starting surface] + 2 HCl → [the surface without its Sn atom and 4 F] + SnF₂Cl₂ + 2 HF", "eV": {"r²SCAN+rVV10": 3.77, "HSE06-D3(BJ)": 3.08, "rev-vdW-DF2": 2.48, "RPBE": 0.73, "ωB97M-V": 3.45}, "agreement": "The 4 methods with dispersion agree on the sign, and span 1.29 eV, or 34% of r²SCAN+rVV10's value. RPBE, without dispersion, has the same sign as r²SCAN+rVV10."}, {"quantity": "energy of the whole removal from the bulk crystal", "definition": "[one Sn atom's share of the bulk crystal] + 2 HCl → SnF₂Cl₂ + 2 HF", "eV": {"r²SCAN+rVV10": 1.34, "HSE06-D3(BJ)": 0.78, "rev-vdW-DF2": 0.67, "RPBE": -0.45, "ωB97M-V": 1.12}, "agreement": "The 4 methods with dispersion agree on the sign, and span 0.67 eV, or 50% of r²SCAN+rVV10's value. RPBE, without dispersion, has the opposite sign to r²SCAN+rVV10."}, {"quantity": "energy to take up the last ligand from another reagent", "definition": "[the surface with 1 Cl on its Sn atom and 1 F fewer] + SiCl₄ → [the surface with 2 Cl on its Sn atom and 2 F fewer] + SiFCl₃", "eV": {"r²SCAN+rVV10": -0.05, "HSE06-D3(BJ)": -0.18, "rev-vdW-DF2": -0.16, "RPBE": -0.06, "ωB97M-V": -0.13}, "agreement": "The 4 methods with dispersion agree on the sign, and span 0.13 eV. RPBE, without dispersion, has the same sign as r²SCAN+rVV10."}, {"quantity": "energy of the whole removal from this site by that reagent", "definition": "[the starting surface] + 2 SiCl₄ → [the surface without its Sn atom and 4 F] + SnF₂Cl₂ + 2 SiFCl₃", "eV": {"r²SCAN+rVV10": 2.68, "HSE06-D3(BJ)": 2.21, "rev-vdW-DF2": 1.53, "RPBE": -0.2, "ωB97M-V": 2.41}, "agreement": "The 4 methods with dispersion agree on the sign, and span 1.15 eV, or 43% of r²SCAN+rVV10's value. RPBE, without dispersion, has the opposite sign to r²SCAN+rVV10."}], "notes": ["In the search for the surface with 2 Cl on its Sn atom and 2 F fewer, the learned potential met a form 0.60 eV below its own lowest, in which a ligand was no longer bonded to the reacting atom, and which DFT didn't calculate. That form was passed over, so the state may be metastable.", "With 2 Cl, 1 Cl lies under the surface, and no way there was calculated. So that state's energy isn't that of binding on top."], "states": {"about": "All of these are r²SCAN+rVV10's, unless a key names another method. An atom's number is its place in the cell, and a bonded neighbour is any atom within about 1.3 times the sum of the covalent radii. A slab's gap and edges are those of the whole thin slab at its k-points, surface states and underside included, so they aren't the material's own. Where a molecule has no bound empty level, its LUMO is a state of its box. The dipole is the whole cell's, and is positive where its positive end is on top. Numbers differ from state to state. Positions are those of the reacting atom, its ligands and their bonded neighbours, or of the atoms around a vacancy, with the vacuum along +z.", "each": [{"state": "the starting surface", "formula": "Sn₃₀F₁₂₀", "bonded_neighbours_Å": {"Sn13": "F79 1.87, F80 1.89, F78 2.03, F83 2.03, F117 2.03, F92 2.03"}, "bonds_that_tie_it_to_the_surface_Å": {"Sn13": [2.03, 2.03, 2.03, 2.03]}, "bader_charges_e": {"Sn13": 2.87}, "gap_eV": {"r²SCAN+rVV10": 4.47, "HSE06-D3(BJ)": 5.94}, "band_edges_from_the_vacuum_eV": {"r²SCAN+rVV10": {"highest_filled": -11.32, "lowest_empty": -6.85}, "HSE06-D3(BJ)": {"highest_filled": -12.55, "lowest_empty": -6.61}}, "dipole_e_Å": 0.0, "positions_Å": "Sn13 6.42 0.00 15.54; F78 7.06 1.93 15.56; F79 6.42 0.00 17.41; F80 6.42 0.00 13.65; F83 8.35 -0.64 15.56; F92 5.78 -1.93 15.56; F117 4.49 0.64 15.56"}, {"state": "the surface with 1 Cl on its Sn atom and 1 F fewer", "formula": "Sn₃₀ClF₁₁₉", "bonded_neighbours_Å": {"Sn13": "F79 1.89, F91 2.05, F82 2.05, F116 2.05, F78 2.05, Cl150 2.27"}, "bonds_that_tie_it_to_the_surface_Å": {"Sn13": [2.05, 2.05, 2.05, 2.05]}, "ligands'_bonds_to_metal_atoms_Å": ["Cl: Cl150–Sn13 2.27"], "rise_from_its_starting_place_Å": 0.08, "bader_charges_e": {"Sn13": 2.7, "Cl150": -0.46}, "gap_eV": {"r²SCAN+rVV10": 3.21, "HSE06-D3(BJ)": 4.2}, "dipole_e_Å": 0.19}, {"state": "the surface with 2 Cl on its Sn atom and 2 F fewer", "formula": "Sn₃₀Cl₂F₁₁₈", "other_starts_relaxed_by_dft_lie_higher_by_eV": [0.14, 0.14, 0.59], "bonded_neighbours_Å": {"Sn13": "F79 2.07, F115 2.07, F82 2.07, F78 2.07, Cl149 2.26, Cl150 2.27"}, "bonds_that_tie_it_to_the_surface_Å": {"Sn13": [2.07, 2.07, 2.07, 2.07]}, "ligands'_bonds_to_metal_atoms_Å": ["Cl: Cl149–Sn13 2.26", "Cl: Cl150–Sn13 2.27"], "rise_from_its_starting_place_Å": 0.47, "bader_charges_e": {"Sn13": 2.55, "Cl149": -0.45, "Cl150": -0.49, "sum over the ligands": -0.93}, "gap_eV": {"r²SCAN+rVV10": 3.17, "HSE06-D3(BJ)": 4.2}, "band_edges_from_the_vacuum_eV": {"r²SCAN+rVV10": {"highest_filled": -9.78, "lowest_empty": -6.61}, "HSE06-D3(BJ)": {"highest_filled": -10.56, "lowest_empty": -6.36}}, "dipole_e_Å": 0.22, "positions_Å": "Sn13 6.42 0.00 16.01; F78 7.09 1.96 15.91; F79 5.76 -1.96 15.91; F82 8.38 -0.67 15.91; F115 4.46 0.66 15.90; Cl149 6.42 0.00 18.27; Cl150 6.42 0.00 13.74"}, {"state": "HCl", "formula": "HCl", "bonded_neighbours_Å": {"H1": "Cl2 1.28"}, "bader_charges_e": {"H1": 0.29, "Cl2": -0.29}}, {"state": "HF", "formula": "HF", "bonded_neighbours_Å": {"H1": "F2 0.92"}, "bader_charges_e": {"H1": 0.72, "F2": -0.72}}, {"state": "the surface without its Sn atom and 4 F", "formula": "Sn₂₉F₁₁₆", "other_starts_relaxed_by_dft_lie_higher_by_eV": [0.0, 0.07, 0.16], "bonded_neighbours_Å": {"F82": "Sn4 1.90", "F78": "Sn21 1.90", "F77": "Sn10 1.86", "F79": "Sn20 1.90", "Sn21": "F113 1.88, F78 1.90, F114 1.92, F123 2.08, F112 2.10, F143 2.13", "Sn15": "F92 1.86, F93 1.88, F102 2.00, F124 2.01, F91 2.04", "Sn10": "F77 1.86, F70 1.88, F67 2.00, F68 2.01, F69 2.04", "Sn20": "F105 1.89, F79 1.90, F111 2.02, F75 2.03, F99 2.04, F110 2.04"}, "gap_eV": {"r²SCAN+rVV10": 3.42, "HSE06-D3(BJ)": 4.88}, "dipole_e_Å": 0.05, "positions_Å": "Sn10 7.72 16.62 15.20; Sn15 5.11 9.08 15.18; Sn20 5.14 15.41 11.73; Sn21 2.71 14.12 15.61; F77 7.22 15.30 16.40; F78 4.50 13.52 15.63; F79 5.30 15.49 13.62; F82 8.34 12.18 15.63"}, {"state": "SnF₂Cl₂", "formula": "SnCl₂F₂", "bonded_neighbours_Å": {"Sn1": "F2 1.89, F3 1.89, Cl4 2.28, Cl5 2.28"}, "bader_charges_e": {"Sn1": 2.39, "F2": -0.69, "F3": -0.69, "Cl4": -0.51, "Cl5": -0.51}, "homo_lumo_gap_eV": {"r²SCAN+rVV10": 5.08, "HSE06-D3(BJ)": 6.08}, "positions_Å": "Sn1 8.58 7.92 8.03; F2 9.61 9.50 8.12; F3 8.97 7.17 6.34; Cl4 9.26 6.48 9.66; Cl5 6.37 8.46 8.12"}, {"state": "SnF₄", "formula": "SnF₄", "bonded_neighbours_Å": {"Sn1": "F5 1.88, F4 1.88, F2 1.88, F3 1.88"}, "bader_charges_e": {"Sn1": 2.72, "F5": -0.68}}, {"state": "SiCl₄", "formula": "SiCl₄", "bonded_neighbours_Å": {"Si1": "Cl3 2.02, Cl2 2.02, Cl5 2.02, Cl4 2.02"}, "bader_charges_e": {"Si1": 3.03, "Cl5": -0.76}}, {"state": "SiFCl₃", "formula": "SiCl₃F", "bonded_neighbours_Å": {"Si1": "F2 1.57, Cl3 2.01, Cl4 2.01, Cl5 2.01"}, "bader_charges_e": {"Si1": 3.14, "F2": -0.86, "Cl5": -0.76}}]}, "run_times": ["r²SCAN+rVV10 relaxation in our DFT code, with the learned potential PET-MAD choosing the steps, 15 runs (145 to 150 atoms): 50 to 123 s each on 16 vCPUs (AMD EPYC).", "r²SCAN+rVV10 single point in our DFT code, with a search for lower electronic states, 15 runs (145 to 150 atoms): 74 to 197 s each on 16 vCPUs (AMD EPYC, AMD EPYC 9755).", "search for low forms with the learned potential PET-MAD and D3(BJ), 7 runs (145 to 150 atoms): 1,744 to 8,498 s each on 16 vCPUs (AMD EPYC, Intel Xeon).", "search for low forms with the learned potential PET-MAD and D3(BJ) (150 atoms): 3,029 s on 32 vCPUs (AMD EPYC).", "rev-vdW-DF2 single point in our DFT code, with a search for lower electronic states, 5 runs (145 to 150 atoms): 54 to 68 s each on 16 vCPUs (AMD EPYC).", "RPBE single point in our DFT code, with a search for lower electronic states, 5 runs (145 to 150 atoms): 41 to 105 s each on 16 vCPUs (AMD EPYC).", "HSE06-D3(BJ) single point in our DFT code, with a search for lower electronic states, 3 runs (145 to 150 atoms): 19 to 20 s each on one H200.", "ωB97M-V single point in our DFT code, with a search for lower electronic states, 3 runs (145 to 150 atoms): 34 to 40 s each on one H200.", "HSE06-D3(BJ) single point in our DFT code, with a search for lower electronic states, 2 runs (145 to 150 atoms): 587 to 755 s each on 16 vCPUs (Intel Xeon, Intel Xeon 6975P-C).", "ωB97M-V single point in our DFT code, with a search for lower electronic states, 2 runs (145 to 150 atoms): 1,337 to 2,712 s each on 16 vCPUs (AMD EPYC).", "search for a molecule's low forms with the learned potential OrbMol-v2, 6 runs (2 to 5 atoms): 9 to 18 s each on 8 vCPUs (AMD EPYC, Intel Xeon).", "r²SCAN+rVV10 relaxation of a molecule in our DFT code, with the learned potential OrbMol-v2 choosing the steps, 6 runs (2 to 5 atoms): 12 to 17 s each on 16 vCPUs (AMD EPYC).", "r²SCAN+rVV10 single point of a molecule in our DFT code, with a search for lower electronic states, 6 runs (2 to 5 atoms): 31 to 37 s each on 8 vCPUs (AMD EPYC).", "rev-vdW-DF2 single point of a molecule in our DFT code, with a search for lower electronic states, 6 runs (2 to 5 atoms): 18 to 26 s each on 8 vCPUs (AMD EPYC).", "RPBE single point of a molecule in our DFT code, with a search for lower electronic states, 6 runs (2 to 5 atoms): 9 to 12 s each on 8 vCPUs (AMD EPYC).", "HSE06-D3(BJ) single point of a molecule in our DFT code, with a search for lower electronic states, 4 runs (2 to 5 atoms): 17 to 28 s each on 8 vCPUs (AMD EPYC).", "ωB97M-V single point of a molecule in our DFT code, with a search for lower electronic states, 4 runs (2 to 5 atoms): 60 to 99 s each on 8 vCPUs (AMD EPYC).", "HSE06-D3(BJ) single point of a molecule in our DFT code, with a search for lower electronic states, 2 runs (5 atoms): 10 to 11 s each on one H200.", "ωB97M-V single point of a molecule in our DFT code, with a search for lower electronic states, 2 runs (5 atoms): 13 to 23 s each on one H200.", "r²SCAN+rVV10 single point of the bulk crystal in our DFT code, with a search for lower electronic states (5 atoms): 7 s on 16 vCPUs (AMD EPYC).", "rev-vdW-DF2 single point of the bulk crystal in our DFT code, with a search for lower electronic states (5 atoms): 5 s on 16 vCPUs (AMD EPYC).", "RPBE single point of the bulk crystal in our DFT code, with a search for lower electronic states (5 atoms): 6 s on 16 vCPUs (AMD EPYC).", "HSE06-D3(BJ) single point of the bulk crystal in our DFT code, with a search for lower electronic states (5 atoms): 16 s on one H200.", "ωB97M-V single point of the bulk crystal in our DFT code, with a search for lower electronic states (5 atoms): 18 s on one H100."]}